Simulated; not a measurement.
{"film": "amorphous GeO₂", "gas": "HF", "method": "Plane-wave PAW DFT in VASP 6.6.1, at Γ, in fixed periodic cells with one neutral molecule or atom of the gas. The learned potential PET-MAD-S 1.6, with D3, proposed the sites and paths, and chose the optimiser's steps. Any structure here was then relaxed on r²SCAN+rVV10's own forces, with a cutoff of 400 eV and VASP's standard PAW datasets for most non-metals. Those settings also gave the vibrations, and leave multiple bonds such as N₂'s about 1% too long. Energies are single points at those structures, with more accurate datasets and a cutoff of 600 eV, in r²SCAN+rVV10, rev-vdW-DF2, PBE0-D3(BJ) and r²SCAN. The last lacks long-range dispersion, and any of them may prefer another site or path than the first's. Spin is assumed to be absent. Energies have no zero-point or thermal term, unless they say so.", "cells": "The film is modelled by 6 periodic cells, with no surface, which were chosen from 11 for a low energy and a wide gap. First the learned potential PET-MAD-S 1.6 quenched them from the melt at a median of about 60 K/ps, with springs to keep hot anions from pairing. r²SCAN, in an earlier build of our DFT code, then aged each by keeping whichever of over 100 local disturbances lowered it, and r²SCAN+rVV10 relaxed it to zero stress. This case tried 5 of them, with their atoms relaxed again in VASP.", "check_against_measurements": "This case has no verdict of its own. r²SCAN+rVV10's medians, with zero-point energy, were compared with measurements by marks that were set beforehand. Plain, melt-quenched amorphous SiO₂ passes, against silica glass. For He, Ne, H₂, O₂, Ar and N₂ the barriers to diffusion are off by 0.11 eV (14%) on average, and the permeabilities, at 200 to 1,000 °C, by a factor of 5. With Kr too, the permeabilities' activation energies are off by 0.16 eV (19%). Ar's barriers are too high, and O₂'s and N₂'s too low. SiO₂ of ordinary density that was built by bond switching is too open: its permeabilities are about 30 times too high, and their activation energies just miss their mark of 25%. A looser set of four barriers to diffusion, whose real films may differ from these cells, is off by 44%, and misses its mark of 35%. He's in amorphous ZrSiO₄ is within 1%, and water's is too low by under 10% in SiO₂ and by about a quarter in porous SiCOH, but H₂'s in hydrogenated carbon is six times too high. Against membranes that probably have pores or defects, with no mark, the activation energies of He and H₂ in SiC:H are six to eight times too high, and in the most methylated SiCOH, He's is about 20% too high and CO₂'s a third of the measured one. So a deposited film may pass a gas far more easily than these cells do.", "known_errors": "These are of the barrier to permeation in r²SCAN+rVV10, with percentages of the values' mean size. A case's cells scatter by 0.42 eV (37%) on average, as a standard deviation, so a median of five is itself rough. In cells of 22 films, nearly all of light elements, eight k-points or single points in a second code (our DFT code) each moved it by under 0.01 eV (under 1%) on average. Relaxing at the final settings moved it by 0.02 eV (1%), mostly through one cell that fell by a fifth. In the learned potential, eight copies of the cell with one molecule lowered it by 0.04 eV (3%) on average, and by up to 0.12 eV, in the 20 that converged. A harder search from another seed gave the same value, to 0.03 eV, in 24 of 28 cells, a lower one in two, a higher one in one, and no path in one. ", "film_alone": {"atoms_in_a_cell": {"Ge": 36, "O": 72}, "density_g_per_cm3": 3.62, "median_gap_at_Γ_eV": {"r²SCAN+rVV10": 3.68, "rev-vdW-DF2": 3.05, "PBE0-D3(BJ)": 5.77, "r²SCAN": 3.72}}, "definitions": "A cell's path is the lowest that was found on which the gas can go on without end, in any one direction, through the periodic film. A window is a narrow place between two voids, and a top is a maximum of the energy along a path. The barrier to permeation is the highest top's energy minus the free gas's, and is negative where the whole path lies below that. The barrier to diffusion is that top's energy minus the cell's lowest site's, for a gas that has come to equilibrium among the sites. The gas has to stay whole, with no new covalent bond, though it may bind to a metal's ion, and H₂O, NH₃, HF and H₂ to any cation. Nothing here includes pinholes, cracks, grain boundaries, pores wider than a cell or transport after a reaction, any of which can carry far more in a real film. The potential searched the windows, dropping any hop in which the gas reacts, and it alone shows that a path joins up. DFT converged those of its tops that could be the highest, and their rivals, and then relaxed to both sides of the highest. A ring is a loop of the film's bonds at that top. The gas is followed in straight lines from the top to the minima on both sides, and may cross the smallest ring well before or after the top, which counts only if that ring is still whole. A larger ring is also named if one was found around the gas at the top. A top's lowest vibration is taken for the one along the path, and is left out. The gas's vibrations are harmonic, with the film held. One whose force constant is negative or under 0.05 eV/Å² is listed as soft, and is raised to that wherever it's used. The film's strain energy is that of its atoms as they stand, with the gas taken away, minus the relaxed film's. Two of the film's atoms count as bonded up to 0.33 Å beyond their covalent radii's sum, but not a metal to a metal, Si or Ge, nor two cations that only share an edge. A bond is listed as broken or made only if their distance also changes by more than 0.5 Å.", "cells_with_a_value": 5, "doubts": ["Some of these results are doubtful; see the notes after them."], "median_barrier_to_permeation_eV": {"r²SCAN+rVV10": -0.19, "rev-vdW-DF2": -0.02, "PBE0-D3(BJ)": -0.03, "r²SCAN": -0.04}, "methods_with_dispersion_agree_on_that": {"on_the_sign": true, "spread_eV": 0.17, "as_a_percent_of_r²SCAN+rVV10's": 89}, "median_barrier_to_diffusion_eV": {"r²SCAN+rVV10": 0.58, "rev-vdW-DF2": 0.6, "PBE0-D3(BJ)": 0.58, "r²SCAN": 0.6}, "r²SCAN+rVV10's_medians_with_the_gas's_zero-point_energy_eV": {"permeation": -0.12, "diffusion": 0.56}, "rough_permeability": {"about": "By transition-state theory at each cell's highest top alone: (kT/h) × (q_top/q_gas) × exp(−E/kT) × L²/(3V) ÷ RT. E is the barrier to permeation with no zero-point energy, L the path's repeat and V the cell's volume. q_top is the partition function of the gas's vibrations there, less the lowest, and q_gas the free ideal gas's in a unit volume, both from the bottoms of their wells. Every method takes r²SCAN+rVV10's vibrations. For a dilute gas, the flux through a film is this times the difference in pressure, divided by the thickness. It leaves out other paths and tops, tunnelling, the film's own motion and any change in the film on heating. It's therefore uncertain by a power of ten at best, and by many where the barrier is high, the film is cold or the cells differ. At 25 °C the median cell's lowest site would be half full at about 1e1 Pa, above which the gas isn't dilute and this may not hold.", "median_log10_of_mol_per_m_s_Pa": {"25 °C": {"r²SCAN+rVV10": -12.5, "rev-vdW-DF2": -15.4, "PBE0-D3(BJ)": -14.9, "r²SCAN": -15.2}, "200 °C": {"r²SCAN+rVV10": -13.4, "rev-vdW-DF2": -15.2, "PBE0-D3(BJ)": -14.9, "r²SCAN": -15.1}, "400 °C": {"r²SCAN+rVV10": -13.8, "rev-vdW-DF2": -15.1, "PBE0-D3(BJ)": -14.8, "r²SCAN": -15.0}}, "r²SCAN+rVV10's_in_each_cell": {"25 °C": [-12.5, -8.9, -18.9, -11.3, -17.9], "200 °C": [-13.4, -10.5, -17.5, -12.3, -17.1], "400 °C": [-13.8, -11.2, -16.8, -12.8, -16.6]}}, "by_cell": {"cell 1": {"search": "The potential tried 73 windows and relaxed 40 hops among 67 sites, in 26,501 force calls. The path repeats after 12.7 Å. DFT was run at 10 of its 15 tops, and at 2 of rival paths.", "highest_top": {"energy_above_the_free_gas_eV": {"r²SCAN+rVV10": -0.19, "rev-vdW-DF2": -0.02, "PBE0-D3(BJ)": -0.06, "r²SCAN": -0.04}, "r²SCAN+rVV10": {"it_is": "a converged saddle", "zero-point_energy_above_the_free_gas's_eV": 0.07, "gas's_wavenumbers_per_cm": [190, 200, 560, 630, 3660], "gas's_bonds_Å": [0.947], "nearest_contacts_Å": "H···O 1.75, H···O 2.46, F···O 2.64, F···O 2.69, F···O 2.71, H···Ge 2.74", "gas's_Bader_charge": -0.04, "from_its_centre_to_the_untouched_film's_nearest_atom_Å": 2.43, "film's_largest_move_Å": "O 0.27", "film's_strain_energy_eV": 0.19, "film's_bonds_changed": "none", "gas's_atoms_from_its_centre_Å": "F -0.04 0.00 -0.03; H 0.67 0.00 0.61", "film's_atoms_within_4_Å_of_that_centre": "O -0.05 2.59 -0.55; O 1.90 -0.17 1.84; O -0.43 -2.45 1.00; O -2.63 -0.40 0.65; O 2.72 0.30 -0.71; O -2.05 0.63 -1.95; Ge -1.39 2.21 -1.62; Ge -2.04 -1.89 1.40; O 2.12 -2.46 -0.28; Ge -3.10 -0.43 -1.05; Ge 3.39 0.02 0.88; Ge 1.07 -3.31 0.85; O -2.83 -1.97 -1.83"}}, "barrier_to_diffusion_eV": {"r²SCAN+rVV10": 0.5, "rev-vdW-DF2": 0.48, "PBE0-D3(BJ)": 0.4, "r²SCAN": 0.48}, "the_step_across_that_top_in_r²SCAN+rVV10": {"gas's_move_Å": 3.3, "film's_largest_move_Å": 0.6, "smallest_ring_found_that_the_gas_passes_through": "Ge₉O₉", "top_above_the_minima_on_its_two_sides,_at_the_relaxations'_settings_eV": [0.35, 0.35]}}, "cell 2": {"search": "The potential tried 74 windows and relaxed 127 hops among 79 sites, in 57,868 force calls. The path repeats after 16.2 Å. DFT was run at 11 of its 12 tops, and at 5 of rival paths.", "highest_top": {"energy_above_the_free_gas_eV": {"r²SCAN+rVV10": -0.29, "rev-vdW-DF2": -0.23, "PBE0-D3(BJ)": -0.22, "r²SCAN": -0.18}, "r²SCAN+rVV10": {"it_is": "a converged saddle", "zero-point_energy_above_the_free_gas's_eV": 0.03, "gas's_wavenumbers_per_cm": [50, 80, 180, 350, 3950], "gas's_bonds_Å": [0.936], "nearest_contacts_Å": "H···O 2.35, H···O 2.60, H···O 2.80, F···O 2.96, H···Ge 3.05, F···O 3.08", "gas's_Bader_charge": -0.01, "from_its_centre_to_the_untouched_film's_nearest_atom_Å": 3.02, "film's_largest_move_Å": "O 0.17", "film's_strain_energy_eV": 0.07, "film's_bonds_changed": "none", "gas's_atoms_from_its_centre_Å": "F 0.05 0.01 0.01; H -0.85 -0.20 -0.14", "film's_atoms_within_4_Å_of_that_centre": "O 2.32 1.90 -0.06; O -0.59 -2.06 -2.22; O -0.17 2.95 0.90; O -2.46 1.64 -1.02; Ge 1.44 2.46 1.34; O 1.05 1.42 2.69; O -2.88 -1.11 -0.93; O 1.64 -0.69 -3.32; Ge -2.28 -1.72 -2.47; O -1.71 1.15 3.25; Ge -3.74 0.45 -0.87; Ge 0.91 -2.27 -3.09"}}, "barrier_to_diffusion_eV": {"r²SCAN+rVV10": 0.41, "rev-vdW-DF2": 0.36, "PBE0-D3(BJ)": 0.33, "r²SCAN": 0.39}, "the_step_across_that_top_in_r²SCAN+rVV10": {"gas's_move_Å": 4.2, "film's_largest_move_Å": 0.2, "top_above_the_minima_on_its_two_sides,_at_the_relaxations'_settings_eV": [0.42, 0.15]}}, "cell 3": {"search": "The potential tried 74 windows and relaxed 108 hops among 89 sites, in 52,100 force calls. The path repeats after 20.0 Å. DFT was run at 2 of its 19 tops, and at 5 of rival paths.", "highest_top": {"energy_above_the_free_gas_eV": {"r²SCAN+rVV10": 0.19, "rev-vdW-DF2": 0.41, "PBE0-D3(BJ)": 0.41, "r²SCAN": 0.37}, "r²SCAN+rVV10": {"it_is": "a converged saddle", "zero-point_energy_above_the_free_gas's_eV": 0.07, "gas's_wavenumbers_per_cm": [330, 420, 860, 1180, 2420], "gas's_bonds_Å": [1.013], "nearest_contacts_Å": "H···O 1.41, F···Ge 2.10, H···O 2.25, H···Ge 2.36, F···O 2.44, F···O 2.50", "gas's_Bader_charge": -0.03, "from_its_centre_to_the_untouched_film's_nearest_atom_Å": 2.02, "film's_largest_move_Å": "O 0.33", "film's_strain_energy_eV": 0.64, "film's_bonds_changed": "none", "gas's_atoms_from_its_centre_Å": "F 0.03 -0.04 -0.01; H -0.51 0.80 0.14", "film's_atoms_within_4_Å_of_that_centre": "Ge -0.89 -1.67 -0.97; O -0.63 1.99 0.88; O -2.13 -0.41 -0.86; O 0.78 -1.81 -1.52; O 2.07 0.73 1.21; Ge 0.78 1.67 1.92; O -0.63 -2.58 0.53; O 2.13 2.13 -1.08; O 0.02 0.98 3.35; Ge 3.22 1.55 0.16; O -2.26 -1.23 2.51; Ge -1.77 -2.77 1.82; Ge 1.69 -3.21 -0.96; O 0.23 0.83 -3.72; Ge -1.22 3.64 0.50; Ge -3.38 0.21 -1.92; O -1.67 -2.85 -2.10"}}, "barrier_to_diffusion_eV": {"r²SCAN+rVV10": 0.83, "rev-vdW-DF2": 0.91, "PBE0-D3(BJ)": 0.85, "r²SCAN": 0.84}, "the_step_across_that_top_in_r²SCAN+rVV10": {"gas's_move_Å": 2.5, "film's_largest_move_Å": 0.9, "smallest_ring_found_that_the_gas_passes_through": "Ge₁₁O₁₁", "top_above_the_minima_on_its_two_sides,_at_the_relaxations'_settings_eV": [0.43, 0.33]}}, "cell 4": {"search": "The potential tried 74 windows and relaxed 78 hops among 90 sites, in 40,732 force calls. The path repeats after 12.2 Å. DFT was run at 3 of its 8 tops, and at 13 of rival paths.", "highest_top": {"energy_above_the_free_gas_eV": {"r²SCAN+rVV10": -0.21, "rev-vdW-DF2": -0.05, "PBE0-D3(BJ)": -0.03, "r²SCAN": -0.04}, "r²SCAN+rVV10": {"it_is": "a converged saddle", "zero-point_energy_above_the_free_gas's_eV": 0.04, "gas's_wavenumbers_per_cm": [110, 120, 220, 500, 3880], "gas's_bonds_Å": [0.94], "nearest_contacts_Å": "H···O 2.19, H···O 2.21, F···O 2.61, H···Ge 2.66, F···O 2.81, F···Ge 2.83", "gas's_Bader_charge": -0.02, "from_its_centre_to_the_untouched_film's_nearest_atom_Å": 2.08, "film's_largest_move_Å": "O 0.61", "film's_strain_energy_eV": 0.21, "film's_bonds_changed": "none", "gas's_atoms_from_its_centre_Å": "F 0.02 0.01 0.04; H -0.33 -0.21 -0.80", "film's_atoms_within_4_Å_of_that_centre": "O 1.01 1.51 1.94; O -1.11 -2.26 -0.98; O 0.87 -1.25 -2.32; O -0.89 2.66 0.08; Ge -0.57 2.19 1.75; Ge 0.59 -2.67 -1.23; O -1.92 1.15 2.22; O 1.64 -2.78 0.16; O -0.63 -2.59 1.90; O 3.10 -0.75 -0.94; O 1.98 -1.28 2.40; Ge 1.50 0.26 3.06; Ge 1.12 -2.69 1.84; Ge 2.44 -0.51 -2.52; O -3.53 -1.35 -0.36; Ge -2.68 -2.12 -1.69; O 2.41 1.21 -2.87"}}, "barrier_to_diffusion_eV": {"r²SCAN+rVV10": 0.58, "rev-vdW-DF2": 0.6, "PBE0-D3(BJ)": 0.58, "r²SCAN": 0.6}, "the_step_across_that_top_in_r²SCAN+rVV10": {"gas's_move_Å": 2.2, "film's_largest_move_Å": 0.6, "smallest_ring_found_that_the_gas_passes_through": "Ge₉O₉", "top_above_the_minima_on_its_two_sides,_at_the_relaxations'_settings_eV": [0.2, 0.21]}}, "cell 5": {"search": "The potential tried 74 windows and relaxed 72 hops among 87 sites, in 38,629 force calls. The path repeats after 11.8 Å. DFT was run at 2 of its 7 tops, and at 3 of rival paths.", "highest_top": {"energy_above_the_free_gas_eV": {"r²SCAN+rVV10": 0.13, "rev-vdW-DF2": 0.31, "PBE0-D3(BJ)": 0.36, "r²SCAN": 0.31}, "r²SCAN+rVV10": {"it_is": "a converged saddle", "zero-point_energy_above_the_free_gas's_eV": 0.05, "gas's_wavenumbers_per_cm": [250, 450, 1020, 1210, 1980], "gas's_bonds_Å": [1.041], "nearest_contacts_Å": "H···O 1.31, F···Ge 2.13, F···O 2.43, H···O 2.50, H···O 2.57, H···Ge 2.60", "gas's_Bader_charge": -0.04, "from_its_centre_to_the_untouched_film's_nearest_atom_Å": 1.33, "film's_largest_move_Å": "O 1.20", "film's_strain_energy_eV": 1.1, "film's_bonds_changed": "none", "gas's_atoms_from_its_centre_Å": "F 0.01 -0.01 -0.05; H -0.13 0.18 0.96", "film's_atoms_within_4_Å_of_that_centre": "Ge -1.71 -0.10 -1.31; O -0.22 0.22 2.27; O -0.37 0.04 -2.45; O -2.47 0.55 0.17; O 2.31 0.98 1.12; O -1.91 -1.85 -1.01; O 1.80 2.07 -1.31; Ge 0.58 -1.22 3.03; O 0.88 -2.54 1.94; O 2.19 -0.91 -2.35; Ge 0.60 -1.29 -3.02; Ge 2.22 2.55 0.32; Ge 2.59 0.82 -2.28; Ge -3.30 -0.34 1.43; Ge -1.38 1.16 3.30; O -2.74 0.73 -2.50; O 0.98 3.59 1.02; Ge -1.13 -3.35 -1.54; O 0.25 -2.93 -2.52; O -2.92 -2.05 1.57"}}, "barrier_to_diffusion_eV": {"r²SCAN+rVV10": 0.79, "rev-vdW-DF2": 0.84, "PBE0-D3(BJ)": 0.86, "r²SCAN": 0.8}}}, "notes_on_the_results": {"doubts": ["The search in cell 2 stopped at its limit, so a lower path is more likely to have been missed there.", "In r²SCAN+rVV10 the gas reacts with the film on its way down from cell 5's highest top. That top is still counted, but the gas wouldn't stay whole on that path.", "In cell 5, r²SCAN+rVV10 confirmed no saddle at 1 of the path's tops, and slid well aside and below the proposal there, so the value may be too low."]}, "run_times": ["r²SCAN+rVV10 relaxation and vibrations of the free gas, in VASP (2 atoms): 341 s on 16 vCPUs (Intel Xeon).", "single points in r²SCAN+rVV10, then rev-vdW-DF2, then r²SCAN, then PBE0-D3(BJ), in VASP, 16 runs (2 to 110 atoms): 238 to 7,633 s each on 16 vCPUs (AMD EPYC, Intel Xeon).", "r²SCAN+rVV10 relaxation of the film alone, in VASP, 9 runs (108 atoms): 609 to 3,121 s each on 16 vCPUs (AMD EPYC, Intel Xeon).", "the search for sites and paths with the learned potential PET-MAD-S 1.6, 5 runs (110 atoms): 2,753 to 8,238 s each on 16 vCPUs (AMD EPYC, Intel Xeon).", "r²SCAN+rVV10 relaxation of the gas at a site, in VASP, 20 runs (110 atoms): 315 to 2,315 s each on 16 vCPUs (AMD EPYC, Intel Xeon).", "r²SCAN+rVV10 search for the saddle at a top, in VASP, 56 runs (110 atoms): 723 to 11,917 s each on 16 vCPUs (AMD EPYC, Intel Xeon).", "r²SCAN+rVV10 relaxations from both sides of the highest top, in VASP, 5 runs (110 atoms): 1,464 to 3,609 s each on 16 vCPUs (AMD EPYC, Intel Xeon).", "single points in r²SCAN+rVV10, in VASP, 10 runs (108 atoms): 579 to 1,401 s each on 16 vCPUs (AMD EPYC, Intel Xeon).", "r²SCAN+rVV10 vibrations of the gas in the held film, in VASP, 10 runs (110 atoms): 1,403 to 2,554 s each on 16 vCPUs (AMD EPYC, Intel Xeon)."]}